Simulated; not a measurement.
{"formula": "La6GeSe2S3", "space_group": "C2/m", "property": "optical response and colour of a metal", "method": {"name": "r²SCAN+rVV10", "program": "dft", "known_error": "In our tests on 21 metals, its reflectance near 633 nm missed the measured one by 4 percentage points in the median, but by 19 to 28 in copper, TiN and AuAl₂, and in an earlier test by 38 in VN."}, "notes": ["The spectrum is that of independent particles, without local fields or spin–orbit coupling. The free electrons' damping isn't calculated, but taken as 0.1 eV. The transitions between bands are smeared by 0.1 eV, and their lifetimes, which would smooth peaks and dips, are left out.", "A reflectance is a flat surface's at normal incidence, and the colour is that of its mirror reflection in daylight. They and ε are means over polarisations. The film is free-standing and has that mean ε, and the sunlight is AM1.5G. The sphere is far smaller than the wavelength, and a value for a range is a mean over photon energy.", "r²SCAN+rVV10 misplaces the f levels of La, so the transitions from or to them are unreliable.", "The lowest plasmon is taken as the first energy at which ε₁ rises through zero with an ε₂ under 2, or under 5 if that zero is sharp. The strongest peak of energy loss can lie far higher. Over 8 eV ε₁ often grazes zero, so the plasmon can be many eV wide, and another zero could have counted. Its energy hasn't been tested against measurement."], "structure": {"cell": {"a": 18.5, "b": 4.26, "c": 8.479, "beta": 103.05}, "sites": [["La", "4i", 0.1619, 0, 0.5907], ["La", "4i", 0.1661, 0, 0.0744], ["La", "4i", 0.4984, 0, 0.2498], ["Ge", "2a", 0, 0, 0], ["Se", "4i", 0.3309, 0, 0.6634], ["S", "2c", 0, 0, 0.5], ["S", "4i", 0.3328, 0, 0.1681]], "relaxed_in": "r²SCAN+rVV10", "starting_structure": "a calculated one from the Alexandria database"}, "values": {"unscreened_plasma_energy_of_free_electrons_eV": 3.08, "least_unscreened_plasma_energy_over_polarisations_eV": 2.59, "polarisation_of_plasmon_and_onset": "in the direction in which the crystal conducts best", "lowest_plasmon_eV": 11.73, "interband_onset_eV": null, "reflectance_percent": {"450 nm": 22, "550 nm": 25, "633 nm": 30, "650 nm": 31}, "permittivity_at_633_nm": {"ε1": 0.73, "ε2": 5.6}, "interband_ε2": {"0.5 eV": 48, "0.75 eV": 12, "1 eV": 5.5, "1.25 eV": 4.0, "1.5 eV": 4.3, "2 eV": 5.4, "3 eV": 4.5, "5 eV": 6.3}, "colour_CIELAB": {"L*": 58, "a*": 4, "b*": 6, "C*": 7}, "sunlight_absorbed_by_an_opaque_piece_percent": 55, "daylight_through_a_10_nm_film_percent": 61, "width_of_hyperbolic_range_eV": 0.0, "absorption_of_a_small_sphere_in_water_um2_per_um3": {"400 to 700 nm": 23, "700 to 1350 nm": 19}, "mean_interband_ε2_from_800_to_2500_nm": 10}, "ground_state": {"method": "r²SCAN+rVV10", "program": "dft", "energy_above_hull_meV_per_atom": 17, "magnetic_order": "none"}, "notes_on_the_results": {"notes": ["The free electrons' plasma energy is 3.08 eV (3.3 at 9° from c, 3.3 along b and 2.6 nearly perpendicular to the bc plane). The plasmon is given for light polarised in the direction in which the crystal conducts best. That polarisation's ε₁ first rises through zero at 1.57 eV, but with an ε₂ of 5.4 that is too damped to count as a plasmon. The lowest zero that is sharp, or has little loss, is the plasmon at 11.73 eV.", "Up to 8 eV, the mean ε₂ of the transitions between bands has local peaks of 5.7 at 1.8 eV and 8.2 at 5.4 eV. For light polarised in the direction in which the crystal conducts best, the ε₂ of the transitions between bands is already over 1 at 0.3 eV, the lowest energy that is looked at, so no onset is given. A clear window, in which it stays under 1 just above the plasmon, is looked for only where the plasmon lies under 5 eV.", "At 633 nm, depending on the polarisation, the reflectance runs from 29 to 32%, a contrast of 2 points by the unrounded values.", "Between 0.5 and 5 eV, a small sphere of it in water absorbs with its most prominent peak at 1.40 eV, where its cross-section for each volume is 36 μm² per μm³ and ε is −3.4 + 3.7i for the polarisation that absorbs most. The sphere's plasmon needs ε₁ near −3.5 and a small ε₂.", "From 1.57 eV to 1.95 eV, ε₁ is negative for one polarisation and positive for another, and that is the widest of several such stretches. But to count as hyperbolic it has to be larger in size than ε₂ in both, and no such range is 0.05 eV wide. Within that stretch it comes nearest at 1.62 eV, where ε is −0.39 + 5.2i along b and 0.37 + 5.5i nearly perpendicular to the ab plane."]}, "run_times": {"this_property": ["r²SCAN+rVV10 single point with independent-particle optics (12 atoms, 200 k-points, 100-point k-mesh for the optics, 227 bands, k·p interpolation between the k-points): 76 s on 16 vCPUs (AMD EPYC)."]}}